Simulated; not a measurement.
{"fragment": "C2H4", "formula": "C2H4", "face": "CoAl(110)", "about": "Part of a network of reactions for the thermal atomic layer deposition of CoAl on itself. The slab was cut from the crystal at rev-vdW-DF2's lattice (a = 2.839 Å), and is 6.2 Å thick, with its lowest 50% of atoms held and Al and Co outermost. It's the face that NiAl and RhAl have lowest in rev-vdW-DF2, and its surface energy is 5% above that of CoAl's own lowest, (210), at the middle of the film's range of chemical potentials. In rev-vdW-DF2's tests of this slab with Cl, CO and an adatom, a finer k-mesh than the energies' moved an energy of adsorption by up to 0.02 eV (0.8%), a wider cell (where the site was the same) by 0.006 eV (0.3%), and more held layers by 0.04 eV (1.9%), where the percentages are of those energies' mean size. The clean slab has no moment in rev-vdW-DF2, but r²SCAN+rVV10 has a magnetic state that is 41 meV an atom lower, which isn't used.", "method": "Plane-wave PAW DFT. rev-vdW-DF2 made the structures and vibrations, from starts that learned potentials proposed, and r²SCAN+rVV10, optB88-vdW and RPBE are single points on those structures. optB88-vdW is close kin to rev-vdW-DF2, so their agreement shows little, and RPBE has no dispersion, so it binds large fragments too weakly. A star marks what is adsorbed. Each fragment is alone in its cell on a clean face, where a film that grows is crowded and rough. Energies are electronic, with no zero-point energy unless they say so. The slab is Al32Co32, with its lowest 32 atoms held, in a cell of 0.91 nm² by 22.5 Å, with a dipole correction. Its k-mesh is 2×2 shifted for structures and 3×3 shifted for energies, which are extrapolated from a Gaussian smearing of 0.2 eV. Each energy had a search for lower electronic states. rev-vdW-DF2's also tested for a magnet, and the other methods have spin only where it found one. Free molecules and solids were relaxed in rev-vdW-DF2 too, in cells and meshes of their own, and each method has one cutoff for them and the slab. Atoms count as bonded within 1.22 times the sum of their covalent radii plus 0.1 Å, and hollows of different stacking aren't told apart. Wavenumbers are with the slab held still, so by the reduced mass the stretch of a bond to one of its atoms is too low, by up to about half where that atom is much the lighter.", "search": "The learned potential PET-MAD relaxed 40 starts, which were made by docking it at random sites. It then tried 16 changes to the lowest. Another learned potential relaxed 96 more starts. DFT relaxed 3 of the proposed structures.", "known_errors": ["Against 9 binding energies of H, O and small molecules on Ru, Rh and Ir, derived from measurements, the mean absolute error was 0.33 eV (29% of the mean size) in rev-vdW-DF2, 0.49 (43%) in r²SCAN+rVV10, 0.33 (29%) in optB88-vdW and 0.29 (25%) in RPBE. In rev-vdW-DF2, all of them were too strong. RPBE's error is mostly that of NH₃ and two alkanes, which it binds too weakly or not at all. In rev-vdW-DF2, 7 differences between them of over 0.2 eV (0.61 on average) were 25% off, and 100% had the right sign. So rev-vdW-DF2 missed our pass mark (0.2 eV and 25%, with differences under 50% off and 85% right in sign). Trends between faces are barely tested. No measured case had a halogen, a precursor or a large ligand, or was on Mo or a compound.", "A random 75 early fragments were searched again, about three times as hard and from another seed. In rev-vdW-DF2 that found a state over 0.1 eV lower (3% of a mean formation energy) in 6 of them, by at most 0.8 eV. The larger ones among them had had about 50 to 65 starts on PET-MAD, where later ones have 112."], "adsorption_energy_eV": {"reaction": "C2H4(g) → C2H4*", "rev-vdW-DF2": -1.4, "r²SCAN+rVV10": -1.69, "optB88-vdW": -1.25, "RPBE": -0.61, "range": "1.08 eV, 87% of their mean size (0.44 eV without RPBE)", "signs": "agree"}, "formation_energy_eV": {"reaction": "2 CH4(g) → C2H4* + 2 H2(g)", "rev-vdW-DF2": 0.96, "r²SCAN+rVV10": 0.93, "optB88-vdW": 1.07, "RPBE": 1.81, "range": "0.88 eV, 74% of their mean size (0.14 eV without RPBE)", "signs": "agree"}, "desorption": {"about": "Whole, by detailed balance with an ideal gas, assuming that every collision sticks with no barrier, on 15 sites a nm². It may react sooner. The adsorbate's atoms vibrate harmonically on a rigid slab, with imaginary modes and those under 50 cm⁻¹ raised to that, which understates the entropy of what is loosely bound.", "°C": [200, 300, 400], "rev-vdW-DF2_zero_point_change_on_adsorbing_eV": 0.02, "free_energy_of_adsorption_at_10_Pa_eV": {"rev-vdW-DF2": [-0.16, 0.09, 0.35], "r²SCAN+rVV10": [-0.46, -0.2, 0.06], "optB88-vdW": [-0.01, 0.24, 0.5], "RPBE": [0.62, 0.88, 1.13]}, "log10_rate_constant_per_s": {"rev-vdW-DF2": [2.4, 5.0, 6.7], "r²SCAN+rVV10": [-0.7, 2.4, 4.5], "optB88-vdW": [4.0, 6.3, 7.8], "RPBE": [10.8, 11.9, 12.6], "range": [11.5, 9.5, 8.1], "range_without_RPBE": [4.7, 3.9, 3.3]}}, "in_rev-vdW-DF2": {"bonded": "C to 1 Co; C to 1 Al and 2 Co; H to 1 Co", "bonds_to_the_slab_Å": {"C1–Co(s)": [2.01], "C4–Co(s)": [2.08, 2.17], "C4–Al(s)": [2.3], "H5–Co(s)": [1.76]}, "own_bonds_Å": {"C1–H2": 1.09, "C1–H3": 1.1, "C1–C4": 1.46, "C4–H5": 1.17, "C4–H6": 1.11}, "bader_charge_e": -0.59, "bader_charges_e": {"C1": -0.17, "H2": 0.04, "H3": 0.01, "C4": -0.47, "H5": -0.0, "H6": 0.01}, "work_function_eV": {"clean": 5.0, "with_it": 4.51}, "d_band_centre_of_the_bonded_atoms_when_clean_eV": -0.72, "largest_move_of_a_slab_atom_Å": 0.2, "wavenumbers_cm-1": "131 183 274 364 449 695 758 927 941 1062 1133 1161 1341 1433 2267 2857 2957 3052", "poses_and_their_eV_above_it_on_the_structures_mesh": [["C to 1 Co; C to 1 Al and 2 Co; H to 1 Co", 0.0], ["C to 1 Al and 2 Co; H to 1 Co; C to 1 Co", 0.0], ["C to 1 Co (×2)", 0.18]], "structure_Å": "C1 0.00 0.00 1.93; H2 0.80 0.41 2.55; H3 -0.99 0.36 2.25; C4 0.10 -1.40 1.52; H5 -0.90 -1.99 1.64; H6 0.89 -1.97 2.05; Co(s) 0.47 -0.07 -0.03; Al(s) 1.44 -2.36 -0.09; Co(s) -1.08 -2.22 -0.10"}, "run_times": ["a search for a fragment's poses with the learned potential PET-MAD (70 atoms): 166 s on 16 vCPUs (AMD EPYC).", "relaxations with a learned potential, and not DFT (70 atoms): 12 s on one shared H100.", "rev-vdW-DF2 relaxation of a slab, 4 runs (64 to 70 atoms): 17 to 111 s each on 16 vCPUs (AMD EPYC).", "rev-vdW-DF2 single point on a slab, with a search for lower electronic states, 3 runs (64 to 70 atoms): 11 to 427 s each on 16 vCPUs (AMD EPYC).", "r²SCAN+rVV10 single point on a slab, with a search for lower electronic states, 2 runs (64 to 70 atoms): 62 to 119 s each on 16 vCPUs (AMD EPYC).", "optB88-vdW single point on a slab, with a search for lower electronic states, 2 runs (64 to 70 atoms): 23 to 37 s each on 16 vCPUs (AMD EPYC).", "RPBE single point on a slab, with a search for lower electronic states, 2 runs (64 to 70 atoms): 15 to 34 s each on 16 vCPUs (AMD EPYC).", "rev-vdW-DF2 force constants of an adsorbate by finite differences in the DFT code (70 atoms): 530 s on 16 vCPUs (AMD EPYC)."]}